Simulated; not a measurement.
{"formula": "Mg5Rh2", "space_group": "P6_3/mmc", "property": "optical response and colour of a metal", "method": {"name": "r²SCAN", "program": "dft", "known_error": "In our tests on 21 metals, its reflectance near 633 nm missed the measured one by 4 percentage points in the median, but by 19 to 28 in copper, TiN and AuAl₂, and in an earlier test by 38 in VN."}, "notes": ["The spectrum is that of independent particles, without local fields or spin–orbit coupling. The free electrons' damping isn't calculated, but taken as 0.1 eV. The transitions between bands are smeared by 0.1 eV, and their lifetimes, which would smooth peaks and dips, are left out.", "A reflectance is a flat surface's at normal incidence, and the colour is that of its mirror reflection in daylight. They and ε are means over polarisations. The film is free-standing and has that mean ε, and the sunlight is AM1.5G. The sphere is far smaller than the wavelength, and a value for a range is a mean over photon energy. The dip is the lowest clear local minimum from 390 to 750 nm, and its place is only rough.", "The lowest plasmon is taken as the first energy at which ε₁ rises through zero with an ε₂ under 2, or under 5 if that zero is sharp. The strongest peak of energy loss can lie far higher. Over 8 eV ε₁ often grazes zero, so the plasmon can be many eV wide, and another zero could have counted. Its energy hasn't been tested against measurement."], "values": {"unscreened_plasma_energy_of_free_electrons_eV": 3.94, "least_unscreened_plasma_energy_over_polarisations_eV": 3.12, "polarisation_of_plasmon_and_onset": "along c", "lowest_plasmon_eV": 12.42, "interband_onset_eV": null, "reflectance_percent": {"450 nm": 54, "550 nm": 59, "633 nm": 61, "650 nm": 61}, "permittivity_at_633_nm": {"ε1": -7.6, "ε2": 17}, "dip_in_reflectance": {"wavelength_nm": 410, "reflectance_percent": 54}, "interband_ε2": {"0.5 eV": 92, "0.75 eV": 56, "1 eV": 48, "1.25 eV": 27, "1.5 eV": 18, "2 eV": 16, "3 eV": 11, "5 eV": 3.4}, "plasmonic_quality_−ε1/ε2_at_633_nm": 0.46, "colour_CIELAB": {"L*": 81, "a*": 1, "b*": 4, "C*": 4}, "sunlight_absorbed_by_an_opaque_piece_percent": 34, "daylight_through_a_10_nm_film_percent": 29, "width_of_hyperbolic_range_eV": 0.0, "absorption_of_a_small_sphere_in_water_um2_per_um3": {"400 to 700 nm": 21, "700 to 1350 nm": 4.9}, "mean_interband_ε2_from_800_to_2500_nm": 45}, "structure": {"cell": {"a": 8.567, "c": 7.968}, "sites": [["Mg", "2a", 0, 0, 0], ["Mg", "6h", 0.5405, 0.081, 0.25], ["Mg", "12k", 0.1911, 0.3822, 0.0643], ["Rh", "2c", "1/3", "2/3", 0.25], ["Rh", "6h", 0.8782, 0.7564, 0.25]], "relaxed_in": "r²SCAN", "starting_structure": "a measured one from the Crystallography Open Database"}, "ground_state": {"method": "r²SCAN", "program": "dft", "energy_above_hull_meV_per_atom": 8, "magnetic_order": "none"}, "notes_on_the_results": {"notes": ["The free electrons' plasma energy is 3.94 eV (3.1 across c and 5.2 along c). The plasmon is given for light polarised along c, where the crystal conducts best. With the transitions between bands, the lowest plasmon lies at 12.42 eV, where that polarisation's ε₁ rises through zero and ε₂, with the free electrons' part, is 0.95.", "For light polarised along c, the ε₂ of the transitions between bands is already over 1 at 0.3 eV, the lowest energy that is looked at, so no onset is given. A clear window, in which it stays under 1 just above the plasmon, is looked for only where the plasmon lies under 5 eV.", "At 633 nm, depending on the polarisation, it reflects 63% across c and 59% along c, a contrast of 4 points.", "The absorption of a small sphere of it in water has no strong, clear peak between 0.5 and 5 eV, but rises to 160 μm² per μm³ by 5 eV. The sphere's plasmon needs ε₁ near −3.5 and a small ε₂."]}, "run_times": {"this_property": ["r²SCAN single point with independent-particle optics (28 atoms, 150 k-points, 188 empty bands): 64 min on 16 vCPUs (AMD EPYC)."]}}